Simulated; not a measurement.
{"formula": "YbFeRhGe2", "space_group": "I-4m2", "property": "plasma frequency and Fermi velocity", "method": {"name": "r²SCAN", "program": "The DFT code and BoltzTraP2 26.3.1", "known_error": "In our tests on 28 metals, its plasma frequencies missed the measured ones by 13% in the median and were mostly too high, most of all in the magnets Fe and FeSn, at 1.7 and 2.6 times the measured."}, "notes": ["BoltzTraP2 interpolated the bands from 349 irreducible k-points. The sums over the Fermi surface are at 300 K, without spin–orbit coupling, averaged over magnetic domains. The plasma frequency is Drude's, unscreened. All electrons are taken to have one mean free path λ, which isn't calculated. Correlations that make electrons heavier are left out.", "These are the figures of the magnetic order that is given, and can change much with that order.", "The remaining notes are on the crystal's structure and ground state.", "r²SCAN binds trivalent Yb too weakly, by about 0.6 eV for each Yb atom beyond its usual error, and divalent YbCl₂ by 0.4, in our tests against measurement. It also puts Yb's filled 4f levels too high, which narrows the gap of a compound of divalent Yb or closes it. r²SCAN puts the magnetic metals Cr, Fe and Co too low in energy beside many of their compounds, so one that has been made can seem unstable, most of all where that element is among its competing phases.", "r²SCAN can give a metal moments that are too large, or that the real one lacks, and can choose the wrong order."], "caution": "The crystal's structure or ground state is in some doubt; see the notes after the results.", "structure": {"cell": {"a": 4.005, "c": 10.648}, "sites": [["Yb", "2a", 0, 0, 0], ["Fe", "2c", 0, 0.5, 0.25], ["Rh", "2d", 0, 0.5, 0.75], ["Ge", "4e", 0, 0, 0.3814]], "relaxed_in": "r²SCAN", "starting_structure": "a calculated one from the Open Quantum Materials Database"}, "values": {"plasma_frequency_eV": 2.01, "rms_fermi_velocity_1e5_m_per_s": 2.23, "resistivity_times_mean_free_path_1e-16_ohm_m2": 29.0, "lowest_plasma_frequency_eV": 1.91, "highest_plasma_frequency_eV": 2.06, "resistivity_times_mean_free_path_along_best_axis_1e-16_ohm_m2": 26.7, "resistivity_times_mean_free_path_along_worst_axis_1e-16_ohm_m2": 34.8}, "ground_state": {"method": "r²SCAN", "program": "dft", "energy_above_hull_meV_per_atom": 30, "magnetic_order": "antiferromagnetic"}, "notes_on_the_results": {"notes": ["The plasma frequency is 2.06 eV in the ab plane and 1.91 along c, with a root mean square of 2.01. On their own k-mesh, these sums have 0.53 states per eV and atom at the Fermi level.", "The resistivity times λ is 26.7 × 10⁻¹⁶ Ω m² in the ab plane and 34.8 along c, with a harmonic mean of 29.0.", "The remaining notes are on the crystal's structure and ground state.", "In its magnetic order, a distortion strains the crystal by up to 0.9% and shifts atoms by up to 0.02 Å, which is averaged out in the structure that is given.", "Spin–orbit coupling takes the ground state's density of states at the Fermi level from 0.56 to 1.47 per eV per atom. So large a change may come from a sharp peak, and is then unreliable."]}, "run_times": {"this_property": ["r²SCAN single point with band energies, 3 runs (10 atoms, 576 k-points, spin-polarised): from 68 s (bands at 134 k-points) to 99 s (bands at 349 k-points) on 16 vCPUs (Intel Xeon), summing to 4.1 min.", "BoltzTraP2, band interpolation and Boltzmann transport, 2 runs (10 atoms, 38 bands): 9 s (134 irreducible k-points) and 11 s (349 irreducible k-points) on 4 vCPUs (AMD EPYC).", "Together these used 67 vCPU-minutes."]}}